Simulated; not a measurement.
{"formula": "DyCo3P2", "space_group": "Pmmn", "property": "magnetic ground state among collinear orders", "method": {"name": "r²SCAN", "program": "our DFT code", "known_error": "On metals of V to Ni other than oxides and halides in our tests, it told rightly whether a magnet has a net moment or is an antiferromagnet in 82 of 96, made strong magnets' net moments 14% too large on average, and gave moments to 13 of 22 that have no magnetic order. Its competing phases and elements may have used any of our builds. Put on one zero, their energies agreed within 0.13 meV per atom in nine of ten, but about one magnetic run in fifty ended in another state."}, "notes": ["The moments are spins alone, and a site's is that within a sphere whose radius is about 0.4 of its atom's shortest bond.", "A label such as Co1 counts that element's sites, in the structure's order.", "The polarisation is averaged over about 0.1 eV.", "Moments that are too large can reverse the polarisation's sign, as they do in iron.", "Dy is calculated as trivalent, with its 4f electrons held in the core, so their moment and levels are left out. Its PAW file is pslibrary's, regenerated with an added f projector that was set by agreement with VASP.", "r²SCAN puts the magnetic metals Cr, Fe and Co too low in energy beside many of their compounds, so one that has been made can seem unstable, most of all where that element is among its competing phases.", "In our tests r²SCAN made most magnetic metals' net moments too large, a few by over half. A weak moment can be several times too large, and even a large one may not be real."], "caution": "Some of these results are doubtful; see the notes after them.", "values": {"magnetic_order_without_4f_moments": "ferromagnetic", "kind_of_order_is_decided_in_this_method": true, "net_moment_without_4f_moments_μB_per_formula_unit": 1.12, "magnetisation_without_4f_moments_T": 0.17, "site_moments_without_4f_moments_μB": {"Co1": 0.29, "Co2": 1.51, "Co3": -0.24, "Co4": 0.84, "Co5": 0.16}, "spin_polarisation_at_fermi_level_percent_without_4f_moments": 22, "list_of_orders": [{"order": "parallel spins", "energy_meV_per_magnetic_atom": 0}, {"order": "spins opposed in none of the Co4–Co4 pairs at 2.49 Å, none of the Co2–Co4 pairs at 2.76 Å, all of the Co4–Co4 pairs at 6.05 Å and none of the Co2–Co2 pairs at 6.68 Å", "energy_meV_per_magnetic_atom": 4.3}, {"order": "spins opposed in none of the Co4–Co4 pairs at 2.49 Å, none of the Co2–Co4 pairs at 2.76 Å, all of the Co4–Co4 pairs at 6.05 Å and all of the Co2–Co2 pairs at 6.68 Å", "energy_meV_per_magnetic_atom": 8.0}, {"order": "spins opposed in all of the Co4–Co4 pairs at 2.49 Å, half of the Co2–Co4 pairs at 2.76 Å, half of the Co4–Co4 pairs at 6.05 Å and half of the Co2–Co2 pairs at 6.68 Å (0.3 to 1.6 μB on Co)", "energy_meV_per_magnetic_atom": 60}]}, "structure": {"origin_choice": 2, "cell": {"a": 3.682, "b": 10.413, "c": 12.1}, "sites": [["Dy", "2a", 0.25, 0.25, 0.0212], ["Dy", "4e", 0.25, 0.0673, 0.294], ["Co", "2a", 0.25, 0.25, 0.4869], ["Co", "2b", 0.25, 0.75, 0.345], ["Co", "2b", 0.25, 0.75, 0.7966], ["Co", "4e", 0.25, 0.1302, 0.7898], ["Co", "4e", 0.25, 0.5465, 0.0693], ["Co", "4e", 0.25, 0.5833, 0.5049], ["P", "2b", 0.25, 0.75, 0.157], ["P", "2b", 0.25, 0.75, 0.6179], ["P", "4e", 0.25, 0.0963, 0.6062], ["P", "4e", 0.25, 0.5603, 0.8848]], "relaxed_in": "r²SCAN", "starting_structure": "a calculated one from the Materials Project"}, "ground_state": {"method": "r²SCAN", "program": "our DFT code", "energy_above_hull_meV_per_atom": 3}, "notes_on_the_results": {"notes": ["By their coarse meshes of k-points, the list's energies can be several meV off.", "This is the lowest state found from 23 collinear starts. The list's distances and energies, per magnetic atom, are from rougher runs with fewer k-points, on the structure relaxed from parallel spins. With the full k-points, and relaxed only where that promised a gain, the best other state lies 5.1 meV per magnetic atom higher. The list leaves out further states, from +8.1 up. The atoms that count as magnetic here are 1/3 of the Co."]}}